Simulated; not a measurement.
{"formula": "CoPt3", "space_group": "Pm-3m", "property": "dilute substitutional solute", "of": {"solute": "Ga"}, "method": {"name": "r²SCAN supercell, relaxed in a fixed cell and corrected for its strain", "program": "dft", "known_error": "In pure non-magnetic metals, plain r²SCAN missed 22 measured heats of solution by 0.13 eV on average and up to 0.5, 32 changes of volume by 0.6 Å³ and up to 3.8, with transition metals' the worst, and 18 bindings with a vacancy by 0.07 eV and up to 0.2, and all three heats at saturation were 0.3 to 0.7 eV too high; no compound was checked; no magnet was checked in this functional."}, "notes": ["One atom of Ga took the place of one of Co or Pt in a ferromagnetic supercell of 48 atoms that repeats every 9.5 Å, and the atoms were relaxed in the fixed cell. Each of two unlike sites was calculated.", "The values leave out spin–orbit coupling.", "The remaining notes are on the crystal's structure and ground state.", "r²SCAN can give a metal moments that are too large, or that the real one lacks, and can choose the wrong order."], "structure": {"cell": {"a": 3.871}, "sites": [["Co", "1a", 0, 0, 0], ["Pt", "3c", 0, 0.5, 0.5]], "relaxed_in": "r²SCAN", "starting_structure": "a measured one from the Crystallography Open Database"}, "values": {"replaces": "Co", "heat_of_solution_from_its_element_eV": -1.53, "chemical_potential_of_the_replaced_atom_for_that_heat_from_its_element_eV": -0.44, "heat_of_solution_at_saturation_eV": 0.29, "change_of_volume_Å3_per_solute_atom": 1.8}, "ground_state": {"method": "r²SCAN", "program": "dft", "energy_above_hull_meV_per_atom": 0, "magnetic_order": "ferromagnetic"}, "notes_on_the_results": {"notes": ["Its heat of solution on Co is −1.53 eV, counted from α-Ga (space group Cmce), so dissolving it gives off heat. That is for the growth of the host that favours the solute most, with a chemical potential, counted from the element at 0 K, of −0.44 eV for Co, in equilibrium with solid Co₂Pt₇ (structure by analogy). The heat would be −1.05 eV on Pt, in the growth that favours each. So those differences needn't be site preferences. The Ga prefers the site of Co to that of Pt by 0.52 eV where the host is grown poorest in Co, and the site of Co to that of Pt by 0.34 eV where it is poorest in Pt. At saturation the heat on Co is 0.29 eV, with chemical potentials, counted from the elements at 0 K, of −1.68 eV for Ga and −0.30 eV for Co, in equilibrium with solid Pt₃Ga from the Materials Project. The higher the heat at saturation, the less dissolves.", "With the Ga on Co, relaxing moves the nearest atoms: 12 Pt by 0.01 Å outwards. The Ga stays on the site, and as nearest neighbours has 12 Pt at 2.75 Å. By the cell's stress and the host's bulk modulus, each atom of Ga would swell the crystal by 1.8 Å³, or 13% of a mean atom's volume. The Ga has next to no moment. It changes the crystal's net moment by −3.13 μB.", "On Pt the Ga would change the volume by −1.1 Å³, and has 8 Pt at 2.68 Å and 4 Co at 2.79 Å.", "No site between the atoms was calculated. Each cell was relaxed again after the Ga had been pushed 0.3 Å off its place, so that no symmetry could hold it. That gained no more than 0.02 eV. A lower form may still have been missed. Zero-point motion and the entropy of vibrations are left out."]}, "run_times": {"this_property": ["Choice of a supercell: 3 s on 16 vCPUs (AMD EPYC).", "r²SCAN single point (4 atoms, 2,592 k-points, spin-polarised): 38 s on 4 vCPUs (AMD EPYC).", "r²SCAN single point, 2 runs (4 atoms, 2,592 k-points, spin-polarised): 53 to 72 s each on 4 vCPUs (AMD EPYC).", "r²SCAN single point, 2 runs (48 atoms, 6×6×6 k-mesh, spin-polarised): 5.1 to 5.7 min each on 16 vCPUs (AMD EPYC).", "r²SCAN relaxation in a fixed cell, 6 runs (48 atoms, 3×3×3 k-mesh, spin-polarised): from 66 s (4 steps) to 4.1 min (5 steps) on 16 vCPUs (AMD EPYC), summing to 14 min.", "Together these used 6.8 vCPU-hours.", "Its runs, timed or not, include those on the perfect crystal, but not any shared ones behind its elements' energies and its competing phases."]}}